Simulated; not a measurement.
{"formula": "Sc2CoRhGa4", "space_group": "Amm2", "property": "electric field gradients and quadrupole couplings", "method": {"name": "r²SCAN", "program": "dft", "known_error": "In our tests on 74 crystals, none a known magnet or with a U, 83 quadrupole couplings lay typically 10% from the measured ones, but small ones can be far off, and in four salts with nearly degenerate d orbitals Fe's Mössbauer splittings were mostly 1.6 to 3 times too large."}, "notes": ["The gradients are for atoms at rest. Vzz is the tensor's principal value of largest size. A coupling is the size of eQVzz/h, for the isotope's tabulated quadrupole moment Q (Stone, IAEA, INDC(NDS)-0833, 2021). A site's number counts its element's sites in the structure's order.", "The gradients are those of the magnetic state, whose order, uneven filling of the orbitals or slight distortion can give a site a gradient or an asymmetry that the structure's symmetry forbids. Where it makes a site's atoms differ, the largest is given. An NQR line leaves out the hyperfine field of that order, which would split it.", "The remaining notes are on the crystal's structure and ground state.", "r²SCAN puts the magnetic metals Cr, Fe and Co too low in energy beside many of their compounds, so one that has been made can seem unstable, most of all where that element is among its competing phases."], "caution": "Some of these results are doubtful; see the notes after them.", "structure": {"cell": {"a": 6.506, "b": 4.113, "c": 9.542}, "sites": [["Sc", "2a", 0, 0, 0], ["Sc", "2b", 0.5, 0, 0.1539], ["Co", "2a", 0, 0, 0.2807], ["Rh", "2b", 0.5, 0, 0.872], ["Ga", "4c", 0.1922, 0, 0.7116], ["Ga", "4c", 0.2937, 0, 0.4388]], "relaxed_in": "r²SCAN", "starting_structure": "a calculated one from the Open Quantum Materials Database"}, "values": {"sites": {"Sc1": {"Vzz_1e21_V_per_m2": -2.71, "asymmetry": 0.78, "isotope": "45Sc", "quadrupole_coupling_size_MHz": 14.4, "highest_NQR_line_MHz": 2.88}, "Sc2": {"Vzz_1e21_V_per_m2": -3.17, "asymmetry": 0.54, "isotope": "45Sc", "quadrupole_coupling_size_MHz": 16.9, "highest_NQR_line_MHz": 3.51}, "Co": {"Vzz_1e21_V_per_m2": 2.79, "asymmetry": 0.1, "isotope": "59Co", "quadrupole_coupling_size_MHz": 28.4, "highest_NQR_line_MHz": 6.08}, "Rh": {"Vzz_1e21_V_per_m2": -3.36, "asymmetry": 0.67}, "Ga1": {"Vzz_1e21_V_per_m2": 5.72, "asymmetry": 0.11, "Vzz_axis": "along c", "isotope": "69Ga", "quadrupole_coupling_size_MHz": 23.6, "highest_NQR_line_MHz": 11.8}, "Ga2": {"Vzz_1e21_V_per_m2": 5.42, "asymmetry": 0.05, "Vzz_axis": "along c", "isotope": "69Ga", "quadrupole_coupling_size_MHz": 22.4, "highest_NQR_line_MHz": 11.2}}}, "ground_state": {"method": "r²SCAN", "program": "dft", "energy_above_hull_meV_per_atom": 41, "magnetic_order": "antiferromagnetic"}, "notes_on_the_results": {"notes": ["By Löwdin's projections, Ga1's p orbital along the axis of Vzz holds 0.75 electrons, and the two across it 0.87 each on average; Ga2's p orbital along the axis of Vzz holds 0.75 electrons, and the two across it 0.83 each on average. These counts move charge from anions to cations, so they compare only between sites with like neighbours, and to about 0.03 electron. In our tests an imbalance of under 0.2 electron followed the gradient poorly.", "At Sc1, Sc2, Co and Rh, a coarser mesh of k-points may change the gradient by up to a quarter, or by 0.04 × 10²¹ V/m² where it is small.", "The remaining notes are on the crystal's structure and ground state.", "Only some starts reach its moments, and DFT often gives such a metal moments that the real one lacks, so this one's may not be real."]}, "run_times": {"this_property": ["r²SCAN single point with electric field gradients, 2 runs (16 atoms, spin-polarised): 86 s (360 k-points) and 2.5 min (768 k-points) on 16 vCPUs (AMD EPYC).", "r²SCAN single point (16 atoms, 384 k-points, spin-polarised): 1.8 min on 16 vCPUs (AMD EPYC).", "Together these used 92 vCPU-minutes."]}}